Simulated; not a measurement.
{"formula": "NiHfF6", "space_group": "R-3", "property": "relaxed structure and formation energy", "method": {"name": "r²SCAN+U (U = 2.4 eV on Ni)", "program": "dft", "known_error": "On oxides and halides with a U in our tests, it missed measured formation enthalpies by 0.03 eV per atom and volumes by 1% on average. Its competing phases and elements may have used any of our builds. Put on one zero, their energies agreed within 0.13 meV per atom in nine of ten, but about one magnetic run in fifty ended in another state."}, "notes": ["A learned potential took the relaxation's first steps, and DFT finished it. No distortion of lower symmetry was looked for, except any that an order of spins or orbitals brings, so the crystal may be unstable against one.", "The values with spin–orbit coupling rest on a further run, with no atom moved and the spins started along c. All the others leave it out.", "The hull is built from a list of measured and predicted phases of these elements, in the same method. Most of those were relaxed by a learned potential and then loosely by DFT, which in a few left the potential's cell as it was.", "The energies of the metals with a U, and of O₂, F₂ and Cl₂, each have a shift that is fitted to measured formation enthalpies.", "In our tests on fluorides of Cr and Co, the method favoured the metal's higher valence by about 0.2 eV per metal atom, which bears on the energy above the hull.", "The formation energy is relative to Ni's fitted energy, hcp Hf and F₂'s fitted energy.", "Its gap is called direct or indirect in the zone of the magnetic cell, which is twice as large as the crystal's primitive cell and folds its bands.", "In our tests on five chlorides and bromides, the gap in r²SCAN with a U was up to 1.5 eV too narrow. We have tested no fluoride, whose gap may be several eV too narrow.", "r²SCAN+U can choose the wrong magnetic order, or give one to a crystal that really has none."], "structure": {"cell": {"a": 5.307, "c": 13.925}, "sites": [["Ni", "3a", 0, 0, 0], ["Hf", "3b", 0, 0, 0.5], ["F", "18f", -0.0011, 0.3951, 0.2498]], "relaxed_in": "r²SCAN+U (U = 2.4 eV on Ni)", "before_relaxation": {"source": "a calculated one, made by putting other elements into a structure from the Materials Project or the Crystallography Open Database and relaxing it with the learned potential PET-OMat", "space_group": "R-3", "cell": {"a": 5.592, "c": 13.947}, "sites": [["Ni", "3a", 0, 0, 0], ["Hf", "3b", 0, 0, 0.5], ["F", "18f", 0.0016, 0.4472, 0.2497]]}}, "values": {"formation_energy_eV_per_atom": -3.41, "energy_above_hull_meV_per_atom": 13, "band_gap_eV": 5.52, "gap_is_direct": false, "least_direct_gap_eV": 5.54, "density_g_per_cm3": 5.15, "volume_Å3_per_atom": 14.15, "magnetic_order": "antiferromagnetic", "kind_of_order_is_decided_in_this_method": true, "net_moment_μB_per_formula_unit": 0.0, "formation_energy_with_spin_orbit_eV_per_atom": -3.408, "band_gap_with_spin_orbit_eV": 5.49, "dimensions_of_bonding": 3, "is_polar": false, "nearest_neighbours_Å": {"Hf–F": 2.0, "Ni–F": 2.0}, "neighbours": {"Ni": "6 F at 2.00 Å [NiF₆ octahedron]", "Hf": "6 F at 2.00 Å [HfF₆ octahedron]", "F": "1 Ni at 2.00 Å and 1 Hf at 2.00 Å (Ni–F–Hf 148°)"}, "shortest_distances_of_other_pairs_Å": {"Ni–Hf": 3.84}, "lowest_mixture_of_other_formulas": [{"formula": "HfF4", "space_group": "P4_2/m", "share_of_atoms": 0.625, "formation_energy_eV_per_atom": -4.093, "structure_is_by_analogy": true}, {"formula": "NiF2", "space_group": "P4_2/mnm", "share_of_atoms": 0.375, "formation_energy_eV_per_atom": -2.309, "structure_is_from": "the Materials Project"}], "energy_above_that_mixture_meV_per_atom": 13}, "notes_on_the_results": {"notes": ["Through its 6 F, Ni shares corners with 6 Hf. Through its 6 F, Hf shares corners with 6 Ni.", "The HfF₄ in the mixture lies 6 meV per atom below a measured form, which is in space group C2/c (COD 1539700).", "Another structure of this formula, one built by analogy with a form of NiZrF₆, in space group Fm-3m, lies 6 meV per atom above the crystal.", "Occupations of the d shells' natural orbitals, out of 1 for each spin, with U = 2.4 eV on Ni: Ni, majority 1.00 × 5 and minority 1.00 × 3, 0.09 × 2."]}, "run_times": {"relaxation_and_ground_state": ["r²SCAN+U single point, 7 runs: from 7 s (8 atoms, 98 k-points, spin-polarised, light settings) to 21 s (8 atoms, 7×7×7 k-mesh, spin-polarised) on 4 vCPUs (AMD EPYC), summing to 76 s.", "r²SCAN+U single point, 4 runs (spin-polarised): from 9 s (8 atoms, 8×8×8 k-mesh) to 40 s (16 atoms, 256 k-points) on 16 vCPUs (AMD EPYC), summing to 72 s.", "r²SCAN+U relaxation (8 atoms, 4×4×4 k-mesh, spin-polarised, 8 steps): 18 s on 4 vCPUs (AMD EPYC).", "r²SCAN+U single point with band energies, 3 runs (16 atoms, spin-polarised): from 12 s (32 k-points, bands at 13 k-points) to 47 s (256 k-points, bands at 132 k-points) on 16 vCPUs (AMD EPYC), summing to 1.7 min.", "r²SCAN+U+SOC single point with band energies (16 atoms, 32 k-points, bands at 13 k-points): 81 s on 16 vCPUs (AMD EPYC).", "Together these used 74 vCPU-minutes."]}}